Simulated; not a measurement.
{"formula": "Tb2Cu(SO4)2(TeO3)2", "space_group": "P-1", "property": "effective masses", "method": {"name": "r²SCAN without spin–orbit coupling or phonons, as the bare bands' conductivity masses, averaged over each edge's carriers at 300 K", "program": "Our DFT code and BoltzTraP2 26.3.1", "known_error": "We have no test on magnets or on bands as narrow as its electrons' and holes', whose masses depend strongly on the functional, and whose real carriers often hop as small polarons."}, "notes": ["A carrier's mass is the harmonic mean over directions.", "The distance to the next band is the least at one k-point, among the states within 0.1 eV of the edge.", "Real 4f levels, which are left out, can lie within the gap, and then take the place of a band edge.", "The moments are held in their order, which a real crystal may have lost at 300 K. Another order, even of nearly the same energy, can halve or double a heavy mass.", "Values are capped at 50 mₑ. A heavier mass is only rough, and the interpolation's noise can make it far too light.", "The remaining notes are on the crystal's structure and ground state.", "Tb is calculated as trivalent, with its 4f electrons held in the core, so their moment and levels are left out. Its PAW file is pslibrary's, regenerated with an added f projector that was set by agreement with VASP.", "Tb's filled 4f level can really lie above the anions' bands, and narrow the gap greatly.", "The ground state's values with spin–orbit coupling are our DFT code's without it, plus the changes that VASP finds in r²SCAN, since our DFT code can't add it with our PAW files that hold 4f electrons in the core.", "r²SCAN can choose the wrong magnetic order, or give one to a crystal that really has none."], "caution": "Some of these results are doubtful; see the notes after them.", "structure": {"cell": {"a": 5.171, "b": 7.857, "c": 8.146, "alpha": 62.33, "beta": 74.11, "gamma": 85.34}, "sites": [["Tb", "2i", 0.0662, 0.2498, 0.5208], ["Cu", "1a", 0, 0, 0], ["Te", "2i", 0.4924, 0.7281, 0.1522], ["S", "2i", 0.2565, 0.7456, 0.7512], ["O", "2i", 0.1403, 0.7433, 0.9369], ["O", "2i", 0.1488, 0.5835, 0.7396], ["O", "2i", 0.1766, 0.9202, 0.5941], ["O", "2i", 0.2527, 0.9276, 0.1558], ["O", "2i", 0.2552, 0.5597, 0.3878], ["O", "2i", 0.2709, 0.1861, 0.7578], ["O", "2i", 0.4481, 0.2597, 0.2858]], "relaxed_in": "r²SCAN", "starting_structure": "a measured one from the Crystallography Open Database"}, "values": {"electron_mass_mₑ": "over 50", "electron_masses_by_direction_mₑ": {"at 15° from the normal to the bc plane": 39, "at 9° from [01−1]": "over 50", "at 11° from [1−1−1]": "over 50"}, "electron_density_of_states_mass_mₑ": 19, "effective_density_of_conduction_states_at_300_K_per_cm3": 2.1e+21, "distance_to_the_next_conduction_band_of_its_spin_eV": 2.1, "hole_mass_mₑ": "over 50", "hole_masses_by_direction_mₑ": {"at 11° from b": 45, "at 11° from the normal to the ab plane": "over 50", "at 10° from a": "over 50"}, "hole_density_of_states_mass_mₑ": 18, "effective_density_of_valence_states_at_300_K_per_cm3": 1.9e+21, "distance_to_the_next_valence_band_of_its_spin_eV": 0.28}, "ground_state": {"method": "r²SCAN", "program": "our DFT code", "energy_above_hull_meV_per_atom": 0, "magnetic_order_without_4f_moments": "antiferromagnetic"}, "notes_on_the_results": {"notes": ["Electrons: 39.3 mₑ at 15° from the normal to the bc plane, 210 at 9° from [01−1] and 1400 at 11° from [1−1−1], with a harmonic mean of 97. Their density-of-states mass, with all bands and valleys, is 19.4 mₑ. At the edge's own wavevector, the next band of its spin lies 2.36 eV higher. Among the states within 0.1 eV of the edge, that vertical distance falls to about 2.10 eV.", "Holes: 45.4 mₑ at 11° from b, 130 at 11° from the normal to the ab plane and 510 at 10° from a, with a harmonic mean of 95. Their density-of-states mass, with all bands and valleys, is 17.8 mₑ. At the edge's own wavevector, the next band of its spin lies 0.30 eV lower. Among the states within 0.1 eV of the edge, that vertical distance falls to about 0.28 eV.", "HSE06 puts a band edge in another valley, so the masses may differ from these.", "The gap of these bands, 1.70 eV, is well under HSE06's, 4.34, but HSE06 can overstate the gaps of such compounds, so either may be the nearer.", "The magnetic cell is twice as large as the crystal's primitive cell. That folds the bands, so the next band can be the same one, brought from another wavevector.", "The remaining notes are on the crystal's structure and ground state.", "Without a U, the gap in r²SCAN of a compound with moments on an open d shell can be several times too narrow."]}, "run_times": {"this_property": ["Our DFT code, r²SCAN single point with band energies, 5 runs (42 atoms, 80 k-points, spin-polarised): from 52 s (bands at 2 k-points) to 3.8 min (bands at 320 k-points) on 16 vCPUs (AMD EPYC), summing to 11 min.", "BoltzTraP2, band interpolation and Boltzmann transport (42 atoms, 6 bands, 51 irreducible k-points): 5 s on 4 vCPUs (Intel Xeon).", "Together these used 2.8 vCPU-hours."]}}